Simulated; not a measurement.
{"formula": "Mg2CdZnSe4", "space_group": "I-42m", "property": "point defect", "of": {"defect": "Cd on Zn's site"}, "method": {"name": "HSE06 supercell at one k-point, with the atoms held where r²SCAN+rVV10 left them after a search in PBEsol, and corrected for its size", "program": "VASP 6.6.1, with our DFT code for the band gap and the permittivities, and pydefect 0.10.1 for the correction", "known_error": "This sort of defect wasn't checked systematically, but donors' levels deeper than 0.1 eV were 0.3 eV from measured ones on average, and anion vacancies' 0.5 eV."}, "notes": ["Charges from +2 to −2 were calculated, in a supercell of 48 atoms whose images lie 11.0 Å apart. There, at one mean-value k-point, away from Γ, VASP relaxed 15 defect structures with PBEsol, and then, with r²SCAN+rVV10, the best at each charge that the defect held. A relaxation stops, often at its first step in the second functional, once it is predicted to gain under 4 meV more in the first or 8 meV in the second, and that gain is counted. One that runs out of steps may have up to 50 meV left. The size correction (after Kumagai and Oba) uses a static permittivity of 7.9 to 8.1 by axis.", "VASP then ran HSE06 on one of the defect's structures and on the perfect cell, with the atoms held. Those are the states that were stable in r²SCAN or might become so, and the hybrid hasn't tested any other charge. The valence-band top is the perfect cell's highest level, moved by r²SCAN's step from its k-point to the true top, and the gap of 2.7 eV is HSE06's by our DFT code.", "An electron that might trap itself beside it wasn't sought. Only the nearest neighbours are listed, so longer bonds may be left out.", "The remaining notes are on the crystal's structure and ground state.", "The gap in r²SCAN+rVV10 is typically 20 to 30% too narrow, by our tests."], "caution": "Some of these results are doubtful; see the notes after them.", "values": {"host_band_gap_eV": 2.71, "stable_charges": [0], "transition_levels": []}, "structure": {"cell": {"a": 5.918, "c": 11.706}, "sites": [["Mg", "4d", 0, 0.5, 0.25], ["Cd", "2a", 0, 0, 0], ["Zn", "2b", 0, 0, 0.5], ["Se", "8i", 0.2359, 0.2359, 0.3755]], "relaxed_in": "r²SCAN+rVV10", "starting_structure": "a calculated one from the Alexandria database"}, "ground_state": {"method": "r²SCAN+rVV10", "program": "our DFT code", "energy_above_hull_meV_per_atom": 20, "magnetic_order": "none"}, "notes_on_the_results": {"notes": ["The defect is neutral at every Fermi level, with no level found in the gap. No positive state was found to be stable in the gap. No negative state was found to be stable in the gap.", "Counting from the valence-band top, the study from r²SCAN+rVV10's energies, in the same gap, has no level in the gap.", "At a charge of 0, it has 4 Se at 2.62 Å, where Zn had 4 Se at 2.45 Å.", "HSE06 often makes so wide a gap too narrow, by a few tenths of an eV or, in the widest, by over 2 eV, so levels may lie further from one edge or both than is given, and one just inside the true gap may be missed."]}, "run_times": {"this_property": ["Our DFT code, r²SCAN single point, 2 runs (8 atoms): 6 s (75 k-points) and 11 s (200 k-points) on 4 vCPUs.", "Our DFT code, r²SCAN single point with band energies, 3 runs (8 atoms): from 5 s (75 k-points, bands at 3 k-points) to 17 s (75 k-points, bands at 49 k-points) on 4 vCPUs, summing to 30 s.", "Our DFT code, HSE06 single point (8 atoms, 75 k-points): 55 s on 16 vCPUs (AMD EPYC).", "Our DFT code, r²SCAN DFPT Γ-point phonons, permittivity and Born charges with their ground state (8 atoms, 75 k-points, further k-points of its own for the field's response): 23 s on 16 vCPUs (AMD EPYC).", "pydefect, finite-size charge corrections, 15 runs: 3 to 4 s each on 4 vCPUs (AMD EPYC), summing to 47 s.", "Its runs, timed or not, include those on the perfect crystal, and the semilocal search for the defect's structures."]}}